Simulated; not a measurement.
{"formula": "K4La3ScS8", "space_group": "R-3m", "property": "orbital make-up of the electronic states", "method": {"name": "r²SCAN+rVV10, with Löwdin's projections of the states", "program": "our DFT code", "known_error": "In our tests on 61 crystals, our DFT code and VASP agreed within 0.05 eV on a centre and 1 point on a share nine times in ten, but another choice of orbitals often changes a share by 10 to 60% of itself, and typically moves a centre by 0.1 eV, or by 0.3 for an early metal's d and 0.7 for a metal's p."}, "notes": ["Our DFT code projects the states on free atoms' orbitals, made orthogonal by Löwdin's method, and our own script averages over energy, so counts and shares are approximate.", "A shell's centre is the mean energy of the middle 80% of its filled states, over all its element's atoms, and its marks are the means around their 10% and 90% points. Its count includes its share of the bonds, so a formally empty shell has one too.", "Energies are from the valence-band top, and states are counted down to −12 eV, or −17 for K 3p, La 5d, Sc 3d and S 3p. A shell may have gaps between its marks, so its centre is a mean and needn't be a level. Weight in a distant band can pull a mark far out, and the centre too.", "The shares of the highest filled and the lowest empty state are means over any states that are degenerate with them. Those within 0.3 eV can differ, since a flatter band nearby can outweigh that state.", "The rest of the states lies in shells that aren't named, such as most elements' outer s, or in no orbital, as between the atoms. Most metals' empty p shells aren't projected on, so their neighbours' counts and shares take in part of that weight.", "The d shells of La and Sc are wide enough to take in part of the neighbours' states, so their weight in the filled states can be too high.", "The f shell of La is empty in the free atom, so its count is mixed in from other states, and its weight in the filled states depends much on the projection.", "The remaining notes are on the crystal's structure and ground state.", "The gap in r²SCAN+rVV10 is typically 20 to 30% too narrow, by our tests."], "structure": {"cell": {"a": 8.326, "c": 21.782}, "sites": [["K", "3a", 0, 0, 0], ["K", "9e", 0.5, 0, 0], ["La", "9d", 0.5, 0, 0.5], ["Sc", "3b", 0, 0, 0.5], ["S", "6c", 0, 0, 0.2386], ["S", "18h", 0.1557, 0.8443, 0.5679]], "relaxed_in": "r²SCAN+rVV10", "starting_structure": "a calculated one from the Alexandria database"}, "values": {"filled_shells": {"K 3p": {"electrons_per_atom": 6.0, "centre_eV": -12.55, "lower_mark_eV": -13.1, "upper_mark_eV": -12.2}, "La 5d": {"electrons_per_atom": 1.8, "centre_eV": null, "lower_mark_eV": null, "upper_mark_eV": -0.8}, "La 4f": {"electrons_per_atom": 0.2, "centre_eV": -0.68, "lower_mark_eV": -3.8, "upper_mark_eV": -0.2}, "Sc 3d": {"electrons_per_atom": 1.5, "centre_eV": null, "lower_mark_eV": null, "upper_mark_eV": -0.8}, "S 3p": {"electrons_per_atom": 4.9, "centre_eV": -1.15, "lower_mark_eV": -2.2, "upper_mark_eV": -0.3}}, "shares_within_0.3_eV_of_the_valence_band_top_percent": {"S 3p": 91, "La 4f": 4, "La 5d": 2, "the rest": 3}, "shares_within_0.3_eV_of_the_conduction_band_bottom_percent": {"La 5d": 43, "Sc 3d": 34, "S 3p": 8, "La 4f": 2, "the rest": 13}, "shares_of_the_highest_filled_state_percent": {"S 3p": 92, "La 4f": 6, "the rest": 2}, "shares_of_the_lowest_empty_state_percent": {"La 5d": 48, "Sc 3d": 31, "S 3p": 8, "the rest": 13}}, "ground_state": {"method": "r²SCAN+rVV10", "program": "our DFT code", "energy_above_hull_meV_per_atom": 32, "magnetic_order": "none"}, "notes_on_the_results": {"notes": ["Part of La 5d lies far down, among the s bands, which pull its lower mark down to −10.8 eV, and can pull its centre too, which comes out at −2.65 eV, so neither is given as a value.", "Part of Sc 3d lies far down, among the s bands, which pull its lower mark down to −7.2 eV, and can pull its centre too, which comes out at −1.62 eV, so neither is given as a value.", "The highest energy at which K 3p holds most of the states is −12.26 eV, and the next band begins 0.85 eV above that."]}, "run_times": {"this_property": ["Our DFT code, r²SCAN+rVV10 single point with density of states (16 atoms, 4×4×4 k-mesh, 8×8×8 k-mesh for the density of states): 30 s on 16 vCPUs (Intel Xeon)."]}}